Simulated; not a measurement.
{"formula": "AgBSe2", "space_group": "P2_1", "property": "electric field gradients and quadrupole couplings", "method": {"name": "r²SCAN", "program": "dft", "known_error": "In our tests on 74 crystals, 83 quadrupole couplings of various elements lay typically 10% from the measured ones, and within 25% four times in five, though small ones can be far off."}, "notes": ["The gradients are for atoms at rest. Vzz is the tensor's principal value of largest size. A coupling is the size of eQVzz/h, for the isotope's tabulated quadrupole moment Q (Stone, IAEA, INDC(NDS)-0833, 2021). A site's number counts its element's sites in the structure's order.", "The remaining notes are on the crystal's structure and ground state.", "r²SCAN puts Cu's and Ag's filled d levels too high, so such a compound's gap is typically 0.6 to 1.1 eV too narrow, and can close."], "caution": "The crystal's structure or ground state is in some doubt; see the notes after the results.", "values": {"sites": {"Ag": {"Vzz_1e21_V_per_m2": -10.1, "asymmetry": 0.24}, "B": {"Vzz_1e21_V_per_m2": 2.3, "asymmetry": 0.25, "Vzz_axis": "at 90° to its shortest bond (to Se)", "isotope": "11B", "quadrupole_coupling_size_MHz": 2.26, "highest_NQR_line_MHz": 1.14}, "Se1": {"Vzz_1e21_V_per_m2": 22.5, "asymmetry": 0.46}, "Se2": {"Vzz_1e21_V_per_m2": -25.4, "asymmetry": 0.38}}}, "structure": {"cell": {"a": 4.465, "b": 5.933, "c": 6.9, "beta": 97.69}, "sites": [["Ag", "2a", 0.0804, 0, 0.4736], ["B", "2a", 0.1028, 0.5168, 0.1059], ["Se", "2a", 0.1504, 0.1806, 0.1015], ["Se", "2a", 0.3415, 0.6429, 0.3357]], "relaxed_in": "r²SCAN", "starting_structure": "a calculated one from the Alexandria database"}, "ground_state": {"method": "r²SCAN", "program": "dft", "energy_above_hull_meV_per_atom": 87, "magnetic_order": "none"}, "notes_on_the_results": {"notes": ["By Löwdin's projections, B's p orbital along the axis of Vzz holds 0.61 electrons, and the two across it 0.84 each on average. These counts move charge from anions to cations, so they compare only between sites with like neighbours, and to about 0.03 electron. In our tests such counts followed large changes of a gradient, but not always those of about 10%.", "The remaining notes are on the crystal's structure and ground state.", "Another structure of this formula, one built by analogy with a form of CuBSe₂, in space group I-42d, lies 34 meV per atom below the crystal."]}, "run_times": {"this_property": ["r²SCAN single point with electric field gradients (8 atoms, 224 k-points): 40 s on 4 vCPUs (Intel Xeon).", "r²SCAN single point (8 atoms, 224 k-points): 59 s on 4 vCPUs (Intel Xeon).", "Together these used 6.6 vCPU-minutes."]}}